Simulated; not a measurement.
{"formula": "Zr2SbSe6", "space_group": "C2/m", "property": "orbital make-up of the electronic states", "method": {"name": "r²SCAN+rVV10, with Löwdin's projections of the states", "program": "our DFT code", "known_error": "In our tests on 61 crystals, our DFT code and VASP agreed within 0.05 eV on a centre and 1 point on a share nine times in ten, but another choice of orbitals often changes a share by 10 to 60% of itself, and typically moves a centre by 0.1 eV, or by 0.3 for an early metal's d and 0.7 for a metal's p."}, "notes": ["Our DFT code projects the states on free atoms' orbitals, made orthogonal by Löwdin's method, and our own script averages over energy, so counts and shares are approximate.", "A shell's centre is the mean energy of the middle 80% of its filled states, over all its element's atoms, and its marks are the means around their 10% and 90% points. Its count includes its share of the bonds, so a formally empty shell has one too.", "Energies are from the Fermi level, and states are counted down to −17 eV. A shell may have gaps between its marks, so its centre is a mean and needn't be a level. Weight in a distant band can pull a mark far out, and the centre too.", "Densities of states are of both spins, and are converged to about 5%, except beside narrow peaks and in dips. Those at the Fermi level are averaged over about 0.1 eV, so beside a steep edge they take in its tail.", "The rest of the states lies in shells that aren't named, such as most elements' outer s, or in no orbital, as between the atoms. Most metals' empty p shells aren't projected on, so their neighbours' counts and shares take in part of that weight.", "These states are calculated without spin–orbit coupling, which would split Sb 5p and Se 4p."], "values": {"filled_shells": {"Zr 4d": {"electrons_per_atom": 2.7, "centre_eV": null, "lower_mark_eV": null, "upper_mark_eV": -1.3}, "Sb 5s": {"electrons_per_atom": 1.7, "centre_eV": -9.21, "lower_mark_eV": -14.0, "upper_mark_eV": -2.7}, "Sb 5p": {"electrons_per_atom": 2.5, "centre_eV": null, "lower_mark_eV": null, "upper_mark_eV": -2.6}, "Se 4p": {"electrons_per_atom": 4.5, "centre_eV": -2.47, "lower_mark_eV": -4.4, "upper_mark_eV": -0.9}}, "states_at_the_fermi_level_per_eV_per_atom": 0.25, "mean_states_per_eV_per_atom_in_ranges_from_the_fermi_level": {"−1.5 to 0 eV": 0.58, "−0.3 to 0 eV": 0.24, "0 to 0.3 eV": 0.25, "0 to 1.5 eV": 0.23}, "shares_at_the_fermi_level_percent": {"Se 4p": 59, "Zr 4d": 21, "Sb 5s": 17, "Sb 5p": 1, "the rest": 2}, "states_at_the_fermi_level_per_eV_per_atom_of_its_element": {"Zr 4d": 0.24, "Sb 5s": 0.38, "Sb 5p": 0.019, "Se 4p": 0.22}}, "structure": {"cell": {"a": 17.107, "b": 3.771, "c": 7.628, "beta": 103.11}, "sites": [["Zr", "4i", 0.3294, 0, 0.6618], ["Sb", "2a", 0, 0, 0], ["Se", "4i", 0.166, 0, 0.0857], ["Se", "4i", 0.1691, 0, 0.5911], ["Se", "4i", 0.494, 0, 0.7347]], "relaxed_in": "r²SCAN+rVV10", "starting_structure": "a calculated one from the Alexandria database"}, "ground_state": {"method": "r²SCAN+rVV10", "program": "our DFT code", "energy_above_hull_meV_per_atom": 56, "magnetic_order": "none"}, "notes_on_the_results": {"notes": ["Part of Zr 4d lies far down, among the s bands, which pull its lower mark down to −9.2 eV, and can pull its centre too, which comes out at −3.07 eV, so neither is given as a value.", "Part of Sb 5p lies far down, among the s bands, which pull its lower mark down to −12.9 eV, and can pull its centre too, which comes out at −5.10 eV, so neither is given as a value.", "Within 1.5 eV of the Fermi level the density of states, per eV and atom and averaged over about 0.1 eV, is highest (1.01) at the lower end of that range. Within 1.5 eV of the Fermi level it is lowest (0.019) at +0.65 eV."]}, "run_times": {"this_property": ["Our DFT code, r²SCAN+rVV10 single point with density of states (9 atoms, 500 k-points, 2,916-point k-mesh for the density of states): 77 s on 16 vCPUs (AMD EPYC)."]}}